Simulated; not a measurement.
{"formula": "C15H19N", "space_group": "P-1", "property": "electric field gradients and quadrupole couplings", "method": {"name": "r²SCAN+rVV10", "program": "dft", "known_error": "In our tests on 74 crystals, 83 quadrupole couplings of various elements lay typically 10% from the measured ones, and within 25% four times in five, though small ones can be far off."}, "notes": ["The gradients are for atoms at rest. Vzz is the tensor's principal value of largest size. A coupling is the size of eQVzz/h, for the isotope's tabulated quadrupole moment Q (Stone, IAEA, INDC(NDS)-0833, 2021). A site's number counts its element's sites in the structure's order.", "Our tests had no ²H, and no ¹⁴N in a molecule. Where water or a CH₃, NH₃ or NH₄ group turns, a measured coupling is an average, and can be far smaller.", "The remaining notes are on the crystal's structure and ground state.", "In a crystal of molecules, the gap in r²SCAN+rVV10 was typically 35 to 45% narrower than by G₀W₀ in our tests."], "caution": "Some of these results are doubtful; see the notes after them.", "values": {"sites": {"C1": {"Vzz_1e21_V_per_m2": 2.81, "asymmetry": 0.18}, "C2": {"Vzz_1e21_V_per_m2": 2.99, "asymmetry": 0.29}, "C3": {"Vzz_1e21_V_per_m2": 1.9, "asymmetry": 0.52}, "C4": {"Vzz_1e21_V_per_m2": 2.91, "asymmetry": 0.12}, "C5": {"Vzz_1e21_V_per_m2": 2.9, "asymmetry": 0.21}, "C6": {"Vzz_1e21_V_per_m2": 2.98, "asymmetry": 0.16}, "C7": {"Vzz_1e21_V_per_m2": 2.93, "asymmetry": 0.08}, "C8": {"Vzz_1e21_V_per_m2": 1.95, "asymmetry": 0.79}, "C9": {"Vzz_1e21_V_per_m2": 0.29, "asymmetry": 0.71}, "C10": {"Vzz_1e21_V_per_m2": 2.01, "asymmetry": 0.32}, "C11": {"Vzz_1e21_V_per_m2": 1.97, "asymmetry": 0.16}, "C12": {"Vzz_1e21_V_per_m2": -0.63, "asymmetry": 0.24}, "C13": {"Vzz_1e21_V_per_m2": 0.54, "asymmetry": 0.84}, "C14": {"Vzz_1e21_V_per_m2": 2.29, "asymmetry": 0.89}, "C15": {"Vzz_1e21_V_per_m2": -0.47, "asymmetry": 0.63}, "H1": {"Vzz_1e21_V_per_m2": 2.89, "asymmetry": 0.06, "isotope": "2H", "quadrupole_coupling_size_MHz": 0.2, "highest_NQR_line_MHz": 0.153}, "H2": {"Vzz_1e21_V_per_m2": 2.67, "asymmetry": 0.04, "isotope": "2H", "quadrupole_coupling_size_MHz": 0.185, "highest_NQR_line_MHz": 0.141}, "H3": {"Vzz_1e21_V_per_m2": 2.49, "asymmetry": 0.05, "isotope": "2H", "quadrupole_coupling_size_MHz": 0.172, "highest_NQR_line_MHz": 0.131}, "H4": {"Vzz_1e21_V_per_m2": 2.88, "asymmetry": 0.07, "isotope": "2H", "quadrupole_coupling_size_MHz": 0.199, "highest_NQR_line_MHz": 0.152}, "H5": {"Vzz_1e21_V_per_m2": 2.67, "asymmetry": 0.03, "isotope": "2H", "quadrupole_coupling_size_MHz": 0.184, "highest_NQR_line_MHz": 0.14}, "H6": {"Vzz_1e21_V_per_m2": 2.51, "asymmetry": 0.04, "isotope": "2H", "quadrupole_coupling_size_MHz": 0.174, "highest_NQR_line_MHz": 0.132}, "H7": {"Vzz_1e21_V_per_m2": 2.46, "asymmetry": 0.05, "isotope": "2H", "quadrupole_coupling_size_MHz": 0.17, "highest_NQR_line_MHz": 0.129}, "H8": {"Vzz_1e21_V_per_m2": 2.75, "asymmetry": 0.01, "isotope": "2H", "quadrupole_coupling_size_MHz": 0.19, "highest_NQR_line_MHz": 0.143}, "H9": {"Vzz_1e21_V_per_m2": 2.73, "asymmetry": 0.04, "isotope": "2H", "quadrupole_coupling_size_MHz": 0.188, "highest_NQR_line_MHz": 0.143}, "H10": {"Vzz_1e21_V_per_m2": 2.8, "asymmetry": 0.07, "isotope": "2H", "quadrupole_coupling_size_MHz": 0.194, "highest_NQR_line_MHz": 0.148}, "H11": {"Vzz_1e21_V_per_m2": 2.91, "asymmetry": 0.05, "isotope": "2H", "quadrupole_coupling_size_MHz": 0.201, "highest_NQR_line_MHz": 0.153}, "H12": {"Vzz_1e21_V_per_m2": 2.73, "asymmetry": 0.03, "isotope": "2H", "quadrupole_coupling_size_MHz": 0.189, "highest_NQR_line_MHz": 0.143}, "H13": {"Vzz_1e21_V_per_m2": 2.91, "asymmetry": 0.06, "isotope": "2H", "quadrupole_coupling_size_MHz": 0.201, "highest_NQR_line_MHz": 0.154}, "H14": {"Vzz_1e21_V_per_m2": 2.86, "asymmetry": 0.05, "isotope": "2H", "quadrupole_coupling_size_MHz": 0.198, "highest_NQR_line_MHz": 0.151}, "H15": {"Vzz_1e21_V_per_m2": 2.77, "asymmetry": 0.03, "isotope": "2H", "quadrupole_coupling_size_MHz": 0.191, "highest_NQR_line_MHz": 0.145}, "H16": {"Vzz_1e21_V_per_m2": 2.71, "asymmetry": 0.03, "isotope": "2H", "quadrupole_coupling_size_MHz": 0.187, "highest_NQR_line_MHz": 0.142}, "H17": {"Vzz_1e21_V_per_m2": 2.8, "asymmetry": 0.02, "isotope": "2H", "quadrupole_coupling_size_MHz": 0.193, "highest_NQR_line_MHz": 0.146}, "H18": {"Vzz_1e21_V_per_m2": 2.8, "asymmetry": 0.01, "isotope": "2H", "quadrupole_coupling_size_MHz": 0.193, "highest_NQR_line_MHz": 0.146}, "H19": {"Vzz_1e21_V_per_m2": 2.74, "asymmetry": 0.01, "isotope": "2H", "quadrupole_coupling_size_MHz": 0.189, "highest_NQR_line_MHz": 0.142}, "N": {"Vzz_1e21_V_per_m2": -10.9, "asymmetry": 0.02, "Vzz_axis": "at 71° to its shortest bond (to C)", "isotope": "14N", "quadrupole_coupling_size_MHz": 5.39, "highest_NQR_line_MHz": 4.07}}}, "structure": {"cell": {"a": 5.693, "b": 10.206, "c": 10.755, "alpha": 68.99, "beta": 87.6, "gamma": 79.82}, "sites": [["C", "2i", 0.0226, 0.1416, 0.3414], ["C", "2i", 0.0271, 0.8124, 0.9298], ["C", "2i", 0.0582, 0.7873, 0.0753], ["C", "2i", 0.1638, 0.2273, 0.1167], ["C", "2i", 0.1675, 0.8995, 0.7042], ["C", "2i", 0.1883, 0.2044, 0.2516], ["C", "2i", 0.1924, 0.8763, 0.8387], ["C", "2i", 0.2726, 0.4231, 0.6125], ["C", "2i", 0.2923, 0.3179, 0.543], ["C", "2i", 0.3382, 0.5641, 0.1287], ["C", "2i", 0.3429, 0.6961, 0.263], ["C", "2i", 0.3817, 0.8292, 0.2853], ["C", "2i", 0.4303, 0.5036, 0.7882], ["C", "2i", 0.4369, 0.4171, 0.6997], ["C", "2i", 0.4686, 0.7844, 0.4296], ["H", "2i", 0.0405, 0.1248, 0.4462], ["H", "2i", 0.0341, 0.8898, 0.0897], ["H", "2i", 0.0811, 0.2703, 0.8671], ["H", "2i", 0.1117, 0.5034, 0.5937], ["H", "2i", 0.1448, 0.2573, 0.5752], ["H", "2i", 0.1901, 0.5091, 0.1785], ["H", "2i", 0.1934, 0.6544, 0.326], ["H", "2i", 0.2184, 0.9086, 0.2662], ["H", "2i", 0.2635, 0.3742, 0.4353], ["H", "2i", 0.295, 0.2753, 0.0468], ["H", "2i", 0.2976, 0.9492, 0.6349], ["H", "2i", 0.2733, 0.4923, 0.8512], ["H", "2i", 0.3376, 0.2359, 0.2863], ["H", "2i", 0.3422, 0.9062, 0.8749], ["H", "2i", 0.3476, 0.562, 0.0279], ["H", "2i", 0.3346, 0.7316, 0.4955], ["H", "2i", 0.4196, 0.6176, 0.733], ["H", "2i", 0.4826, 0.8781, 0.4539], ["H", "2i", 0.4834, 0.1235, 0.7839], ["N", "2i", 0.2963, 0.7111, 0.1252]], "relaxed_in": "r²SCAN+rVV10", "starting_structure": "a measured one from the Crystallography Open Database"}, "ground_state": {"method": "r²SCAN+rVV10", "program": "dft", "energy_above_hull_meV_per_atom": 134, "magnetic_order": "none"}, "notes_on_the_results": {"notes": ["By Löwdin's projections, N's p orbital along the axis of Vzz holds 1.68 electrons, and the two across it 1.12 each on average. These counts move charge from anions to cations, so they compare only between sites with like neighbours, and to about 0.03 electron. In our tests such counts followed large changes of a gradient, but not always those of about 10%.", "Where the asymmetry is near 1, Vzz's sign and axis say little."]}, "run_times": {"this_property": ["r²SCAN+rVV10 single point with electric field gradients (70 atoms, 72 k-points): 14 s on 16 vCPUs (AMD EPYC).", "r²SCAN+rVV10 single point (70 atoms, 72 k-points): 34 s on 16 vCPUs (AMD EPYC).", "Together these used 13 vCPU-minutes."]}}